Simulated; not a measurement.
{"formula": "Ag3HfTe4", "space_group": "P-43m", "property": "Bader charges", "method": {"name": "r²SCAN+rVV10, with Bader's analysis of the density", "program": "our DFT code", "known_error": "In our tests on over 100 crystals, our DFT code's and VASP's mean charges of an element differed by 0.01 e in the median, and by about 0.3 e at most, in perchlorates, where our DFT code's match a calculation with all the electrons."}, "notes": ["A Bader charge is not an oxidation state: in a salt it's usually smaller, and in an alloy it also counts how the atoms share the space.", "Our own script averages the atoms' charges, and gives any maximum of the density on a bond between two like atoms of a non-metal or metalloid to those atoms.", "Electrons between the atoms, as in an electride, count as an atom's unless the density has a maximum there.", "The values leave out spin–orbit coupling."], "values": {"mean_charges_e": {"Ag": 0.01, "Hf": 1.73, "Te": -0.44}, "mean_basin_volumes_Å3": {"Ag": 23.8, "Hf": 16.1, "Te": 41.3}}, "structure": {"cell": {"a": 6.323}, "sites": [["Ag", "3c", 0, 0.5, 0.5], ["Hf", "1b", 0.5, 0.5, 0.5], ["Te", "4e", 0.2449, 0.2449, 0.2449]], "relaxed_in": "r²SCAN+rVV10", "starting_structure": "a calculated one from the Alexandria database"}, "ground_state": {"method": "r²SCAN+rVV10", "program": "our DFT code", "energy_above_hull_meV_per_atom": 93, "magnetic_order": "none"}, "run_times": {"this_property": ["Our DFT code, r²SCAN+rVV10 single point with Bader charges (8 atoms, 500 k-points): 30 s on 4 vCPUs (AMD EPYC)."]}}